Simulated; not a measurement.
{"formula": "C18H14BrNO2", "space_group": "P-1", "property": "orbital make-up of the electronic states", "method": {"name": "r²SCAN+rVV10, with Löwdin's projections of the states", "program": "our DFT code", "known_error": "In our tests on 61 crystals, our DFT code and VASP agreed within 0.05 eV on a centre and 1 point on a share nine times in ten, but another choice of orbitals often changes a share by 10 to 60% of itself, and typically moves a centre by 0.1 eV, or by 0.3 for an early metal's d and 0.7 for a metal's p."}, "notes": ["Our DFT code projects the states on free atoms' orbitals, made orthogonal by Löwdin's method, and our own script averages over energy, so counts and shares are approximate.", "A shell's centre is the mean energy of the middle 80% of its filled states, over all its element's atoms, and its marks are the means around their 10% and 90% points. Its count includes its share of the bonds, so a formally empty shell has one too.", "Energies are from the valence-band top, and states are counted down to −12 eV. A shell may have gaps between its marks, so its centre is a mean and needn't be a level. Weight in a distant band can pull a mark far out, and the centre too.", "The shares of the highest filled and the lowest empty state are means over any states that are degenerate with them. Those within 0.3 eV can differ, since a flatter band nearby can outweigh that state.", "The rest of the states lies in shells that aren't named, such as most elements' outer s, or in no orbital, as between the atoms.", "These states are calculated without spin–orbit coupling, which would split Br 4p.", "The remaining notes are on the crystal's structure and ground state.", "In a crystal of molecules, the gap in r²SCAN+rVV10 was typically 35 to 45% narrower than by G₀W₀ in our tests."], "caution": "Some of these results are doubtful; see the notes after them.", "values": {"filled_shells": {"C 2p": {"electrons_per_atom": 2.7, "centre_eV": -5.46, "lower_mark_eV": -9.9, "upper_mark_eV": -1.6}, "H 1s": {"electrons_per_atom": 0.7, "centre_eV": -6.32, "lower_mark_eV": -10.1, "upper_mark_eV": -3.7}, "O 2p": {"electrons_per_atom": 4.0, "centre_eV": -5.85, "lower_mark_eV": -9.5, "upper_mark_eV": -2.7}, "N 2p": {"electrons_per_atom": 3.6, "centre_eV": -4.08, "lower_mark_eV": -9.4, "upper_mark_eV": -1.8}, "Br 4p": {"electrons_per_atom": 5.0, "centre_eV": -3.27, "lower_mark_eV": -6.4, "upper_mark_eV": -1.8}}, "shares_within_0.3_eV_of_the_valence_band_top_percent": {"C 2p": 89, "O 2p": 6, "Br 4p": 2, "N 2p": 1, "the rest": 2}, "shares_within_0.3_eV_of_the_conduction_band_bottom_percent": {"C 2p": 83, "N 2p": 8, "O 2p": 3, "Br 4p": 1, "H 1s": 1, "the rest": 5}, "shares_of_the_highest_filled_state_percent": {"C 2p": 85, "O 2p": 9, "N 2p": 2, "Br 4p": 1, "H 1s": 1, "the rest": 2}, "shares_of_the_lowest_empty_state_percent": {"C 2p": 80, "N 2p": 12, "O 2p": 2, "Br 4p": 1, "the rest": 5}}, "structure": {"cell": {"a": 6.897, "b": 8.971, "c": 12.347, "alpha": 82.8, "beta": 76.68, "gamma": 76.01}, "sites": [["C", "2i", 0.0154, 0.41, 0.3502], ["C", "2i", 0.0219, 0.3344, 0.1672], ["C", "2i", 0.0873, 0.3048, 0.2691], ["C", "2i", 0.0914, 0.2292, 0.079], ["C", "2i", 0.1171, 0.5263, 0.8493], ["C", "2i", 0.1226, 0.4521, 0.668], ["C", "2i", 0.1882, 0.4203, 0.7686], ["C", "2i", 0.2018, 0.0838, 0.0867], ["C", "2i", 0.2285, 0.0089, 0.6534], ["C", "2i", 0.2271, 0.9911, 0.5437], ["C", "2i", 0.2665, 0.9852, -0.0035], ["C", "2i", 0.3199, 0.9071, 0.8334], ["C", "2i", 0.332, 0.6114, 0.1198], ["C", "2i", 0.3275, 0.8879, 0.718], ["C", "2i", 0.3247, 0.8509, 0.4992], ["C", "2i", 0.3628, 0.8327, 0.0009], ["C", "2i", 0.4275, 0.7489, 0.6705], ["C", "2i", 0.4261, 0.7298, 0.5612], ["H", "2i", 0.0682, 0.385, 0.4282], ["H", "2i", 0.047, 0.2723, -0.0001], ["H", "2i", 0.1689, 0.5009, 0.9276], ["H", "2i", 0.177, 0.3693, 0.6048], ["H", "2i", 0.15, 0.1159, 0.6909], ["H", "2i", 0.1485, 0.084, 0.4939], ["H", "2i", 0.1716, 0.6559, 0.1567], ["H", "2i", 0.1962, 0.1989, 0.2844], ["H", "2i", 0.2453, 0.0327, 0.1645], ["H", "2i", 0.2907, 0.312, 0.7856], ["H", "2i", 0.3454, 0.5414, 0.0513], ["H", "2i", 0.4115, 0.5437, 0.1822], ["H", "2i", 0.5011, 0.6213, 0.5252], ["H", "2i", 0.5048, 0.655, 0.7197], ["O", "2i", 0.3981, 0.7803, 0.8975], ["O", "2i", 0.4325, 0.7384, 0.0814], ["N", "2i", 0.2429, 0.0297, 0.8879], ["Br", "2i", 0.318, 0.8214, 0.3508]], "relaxed_in": "r²SCAN+rVV10", "starting_structure": "a measured one from the Crystallography Open Database"}, "ground_state": {"method": "r²SCAN+rVV10", "program": "our DFT code", "energy_above_hull_meV_per_atom": 271, "magnetic_order": "none"}, "notes_on_the_results": {"notes": ["What a shell has below the lowest energy that is counted, as in the 2s bands of N, O and F, is left out, so its count can be short. That limit may run through a band here, so the marks and centres of H 1s may depend on it.", "The remaining notes are on the crystal's structure and ground state.", "Its volume ends 5% smaller than in the measured structure from which it began. The calculation leaves out thermal and zero-point expansion."]}, "run_times": {"this_property": ["Our DFT code, r²SCAN+rVV10 single point with density of states (72 atoms, 36 k-points, 315-point k-mesh for the density of states): 4.8 min on 16 vCPUs (Intel Xeon)."]}}